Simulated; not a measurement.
{"material": "amorphous Ti₂₉Ba₂₇Zr₂₄Hf₂₀ oxide", "family": "amorphous high-κ oxides", "design": {"base": "Hf", "second": "Ti", "second_percent": 29, "third": "Zr", "third_percent": 24, "fourth": "Ba", "fourth_percent": 27, "nitrogen": 0}, "nominal_atomic_percent": {"Ba": 9.89, "Hf": 7.33, "O": 63.37, "Ti": 10.62, "Zr": 8.79}, "method": "One cell of this glass, which learned potentials quenched from the melt and DFT then relaxed. One cell's values scatter about the glass's. Springs kept the hot anions from pairing. So fast a quench leaves more disorder than a real glass has, and the composition may really crystallise or unmix. VASP then calculated the cells in r²SCAN+rVV10 at one k-point, without spin. A cell counts as relaxed if no force is over 0.15 eV/Å. A learned potential proposes how the ions follow a strain or a field, and directions in which it slides are pinned. That can leave one cell's modulus a fifth too high. The moduli are Voigt's averages, an upper bound. Neighbours are counted within 1.32 times the cation's usual distance to its three nearest anions, and their means are over the cations. The mean bond length averages each kind of bond's median. The formation energy is from the elements' crystals and molecules, whose runs had their own cutoff and k-meshes, with no correction. The electrons' responses are plain r²SCAN's. The spectrum is of independent electrons on a finer mesh, with the empty bands raised by HSE06's shift. Tauc's line is fitted where α is 30,000 to 200,000 per cm, and no gap is given where it ends well below the cells' lowest transitions. The index is at 633 nm, from ε∞ in a finite field, with that spectrum's dispersion.", "check_against_measurements": {"summary": "Against measurements on dense films and bulk glasses of oxides and oxynitrides, this method's mean error, and its root-mean-square error in a change, were: density 1% low and 5% (45 cases); Young's modulus 18% low and 21% (29 cases); index 1% high and 3% (34 cases); dielectric constant κ 3% low and 37% (76 cases); Tauc gap 13% low and 23% (31 cases, and 1 with no value). Over amorphous materials of all sorts, they were 1% high and 2% for 50 bond lengths, and 1% high and 13% for 53 coordination numbers. No formation energy or thermal conductivity was compared.", "properties": {"density": {"bar": "met", "least_change_taken_as_resolved": "12%"}, "Young's modulus": {"bar": "missed, with an error in a change of 21% (23% among films), against a bar of 11% and 64% for predicting no change", "least_change_taken_as_resolved": "26%"}, "refractive index": {"bar": "missed, with an error in a change of 4.1% among films, against a bar of 3.5% and 19% for predicting no change", "least_change_taken_as_resolved": "7%"}, "dielectric constant κ": {"bar": "missed, with an error in a change of 37% (45% among films), against a bar of 15% and 90% for predicting no change", "least_change_taken_as_resolved": "57%"}, "Tauc gap": {"bar": "missed, with an error in a change of 23%, against a bar of 9% and 39% for predicting no change", "least_change_taken_as_resolved": "26%"}, "mean bond length": {"bar": "missed, with an error in a change of 2.7% among films, against a bar of 2% and 22% for predicting no change", "least_change_taken_as_resolved": "4%"}, "mean coordination number": {"bar": "missed, with an error in a change of 13% (15% among films), against a bar of 10% and 69% for predicting no change", "least_change_taken_as_resolved": "17%"}}}, "atoms_in_the_cell": {"Ba": 10, "Hf": 7, "O": 62, "Ti": 10, "Zr": 9}, "density_g_per_cm3": 5.656, "youngs_modulus_gpa": 86.8, "mean_coordination": 6.25, "mean_bond_length_angstrom": 2.296, "formation_energy_ev_per_atom": -3.512, "bulk_modulus_gpa": 75.43, "shear_modulus_gpa": 33.175, "failures": [], "structure_from_the_learned_potential": {"cubic_cell_side_angstrom": 11.325, "positions_angstrom": {"Ba": [[5.06, 11.035, 0.13], [5.025, 2.059, 8.088], [9.669, 0.088, 10.599], [0.714, 10.429, 2.433], [10.987, 2.721, 3.834], [9.483, 10.348, 5.797], [1.126, 7.973, 6.311], [7.29, 3.436, 4.895], [7.634, 4.092, 0.544], [4.459, 2.062, 2.57]], "Hf": [[0.031, 8.131, 11.142], [7.871, 11.283, 2.438], [1.79, 0.301, 5.628], [5.06, 5.524, 2.945], [8.865, 7.546, 9.309], [4.303, 4.249, 10.729], [0.974, 2.821, 8.52]], "O": [[3.079, 3.767, 9.103], [0.554, 5.322, 2.669], [7.151, 11.051, 10.031], [10.893, 7.061, 9.488], [2.845, 8.794, 1.84], [2.524, 0.781, 1.233], [5.963, 4.853, 9.323], [6.106, 11.074, 7.147], [3.712, 11.158, 6.362], [4.97, 8.913, 5.673], [1.694, 1.343, 9.857], [0.089, 0.275, 4.653], [4.732, 10.641, 3.387], [5.713, 6.022, 4.736], [0.257, 2.707, 0.953], [3.891, 11.092, 9.03], [2.822, 9.009, 8.103], [7.31, 7.152, 10.633], [8.575, 0.445, 7.858], [2.412, 1.823, 4.364], [3.86, 4.184, 6.715], [9.712, 0.251, 1.958], [3.644, 4.284, 3.926], [2.191, 9.85, 4.572], [5.234, 5.659, 0.688], [1.524, 5.736, 7.746], [9.491, 8.766, 10.791], [10.684, 1.693, 8.767], [8.048, 6.76, 2.137], [7.922, 7.917, 5.527], [7.693, 3.096, 7.88], [9.024, 5.321, 9.146], [7.479, 11.243, 4.402], [3.673, 6.204, 9.929], [5.13, 7.604, 2.491], [4.569, 6.664, 7.558], [7.713, 5.377, 6.408], [9.41, 2.022, 5.793], [2.638, 7.087, 4.404], [7.14, 9.73, 1.442], [10.927, 8.132, 1.754], [10.088, 5.419, 0.805], [1.494, 6.686, 0.156], [10.199, 6.631, 7.059], [8.667, 9.173, 8.181], [6.248, 4.041, 2.638], [5.767, 9.006, 8.522], [9.318, 5.225, 4.17], [2.668, 3.662, 0.537], [4.976, 8.304, 11.143], [0.452, 4.357, 9.844], [1.414, 4.403, 5.085], [0.898, 10.766, 7.325], [3.129, 5.811, 2.115], [1.942, 2.159, 6.867], [10.368, 7.571, 4.474], [5.178, 2.558, 10.897], [6.92, 1.395, 1.667], [0.91, 9.831, 10.568], [10.762, 3.849, 7.48], [7.14, 6.914, 8.145], [5.24, 1.848, 5.156]], "Ti": [[3.27, 5.358, 8.048], [2.809, 3.316, 5.431], [7.521, 4.938, 8.2], [7.315, 10.426, 8.423], [1.803, 2.035, 0.281], [2.123, 5.531, 3.69], [10.97, 5.446, 8.339], [9.165, 6.548, 5.509], [9.278, 2.117, 7.53], [4.358, 9.843, 7.581]], "Zr": [[6.14, 7.226, 6.193], [0.597, 4.816, 0.535], [1.907, 10.666, 9.015], [5.512, 7.118, 9.466], [10.02, 6.54, 2.646], [3.737, 8.899, 3.702], [5.561, 11.263, 5.159], [6.739, 7.846, 1.156], [3.448, 7.234, 0.721]]}}, "structure_relaxed_by_dft": {"cubic_cell_side_angstrom": 11.3, "positions_angstrom": {"Ba": [[5.037, 11.002, 0.167], [5.017, 2.07, 8.079], [9.626, 0.063, 10.57], [0.724, 10.419, 2.418], [10.993, 2.718, 3.837], [9.465, 10.324, 5.793], [1.126, 7.967, 6.304], [7.289, 3.396, 4.87], [7.607, 4.082, 0.507], [4.457, 2.066, 2.554]], "Hf": [[0.008, 8.096, 11.138], [7.849, 11.261, 2.452], [1.785, 0.298, 5.614], [5.061, 5.519, 2.93], [8.847, 7.503, 9.276], [4.283, 4.242, 10.7], [0.988, 2.818, 8.488]], "O": [[3.051, 3.756, 9.082], [0.558, 5.293, 2.673], [7.106, 11.028, 10.008], [10.876, 7.034, 9.47], [2.845, 8.802, 1.808], [2.529, 0.777, 1.227], [5.916, 4.836, 9.274], [6.075, 11.072, 7.145], [3.688, 11.119, 6.361], [4.985, 8.916, 5.591], [1.696, 1.349, 9.828], [0.084, 0.266, 4.647], [4.726, 10.641, 3.356], [5.692, 6.028, 4.72], [0.256, 2.694, 0.964], [3.877, 11.081, 9.038], [2.808, 8.997, 8.126], [7.29, 7.091, 10.599], [8.561, 0.441, 7.853], [2.391, 1.807, 4.33], [3.862, 4.18, 6.701], [9.687, 0.247, 1.954], [3.654, 4.264, 3.894], [2.199, 9.832, 4.556], [5.22, 5.649, 0.673], [1.515, 5.726, 7.728], [9.437, 8.708, 10.79], [10.675, 1.674, 8.757], [8.024, 6.741, 2.146], [7.911, 7.908, 5.509], [7.681, 3.075, 7.862], [8.995, 5.291, 9.117], [7.454, 11.26, 4.421], [3.657, 6.194, 9.898], [5.119, 7.598, 2.459], [4.545, 6.672, 7.526], [7.68, 5.356, 6.376], [9.408, 2.011, 5.784], [2.64, 7.073, 4.404], [7.127, 9.717, 1.439], [10.909, 8.114, 1.782], [10.073, 5.43, 0.797], [1.487, 6.668, 0.159], [10.152, 6.629, 7.072], [8.656, 9.155, 8.181], [6.257, 4.037, 2.622], [5.77, 8.975, 8.469], [9.308, 5.198, 4.173], [2.658, 3.662, 0.54], [4.976, 8.298, 11.097], [0.441, 4.336, 9.826], [1.451, 4.381, 5.085], [0.87, 10.725, 7.307], [3.125, 5.815, 2.113], [1.965, 2.134, 6.846], [10.355, 7.552, 4.485], [5.167, 2.553, 10.88], [6.915, 1.406, 1.663], [0.86, 9.814, 10.56], [10.758, 3.832, 7.458], [7.131, 6.892, 8.113], [5.17, 1.857, 5.162]], "Ti": [[3.268, 5.359, 8.024], [2.855, 3.285, 5.403], [7.491, 4.916, 8.162], [7.296, 10.404, 8.4], [1.8, 2.028, 0.278], [2.126, 5.514, 3.691], [10.955, 5.431, 8.33], [9.146, 6.532, 5.501], [9.277, 2.108, 7.523], [4.337, 9.871, 7.626]], "Zr": [[6.12, 7.238, 6.17], [0.61, 4.8, 0.541], [1.863, 10.641, 9.009], [5.504, 7.105, 9.438], [9.995, 6.511, 2.651], [3.746, 8.879, 3.683], [5.531, 11.233, 5.148], [6.741, 7.831, 1.136], [3.438, 7.23, 0.709]]}}, "run_times": ["melt and quench on the learned potential PET-MAD-S 1.6 (with VASP's single points, to correct its pressure), 6 runs (98 to 101 atoms): 5,873 to 9,004 s each on 4 vCPUs (AMD EPYC).", "r²SCAN+rVV10 relaxation in VASP, 6 runs (98 to 101 atoms): 376 to 1,804 s each on 16 vCPUs (AMD EPYC, Intel Xeon).", "r²SCAN response to a field in VASP, 4 runs (101 atoms): 1,442 to 2,218 s each on 16 vCPUs (AMD EPYC, Intel Xeon).", "r²SCAN+rVV10 force constants in VASP, 4 runs (101 atoms): 359 to 1,220 s each on 16 vCPUs (AMD EPYC, Intel Xeon).", "r²SCAN+rVV10 elastic constants in VASP, 6 runs (98 to 101 atoms): 1,084 to 2,614 s each on 16 vCPUs (AMD EPYC).", "HSE06 levels in VASP, 4 runs (101 atoms): 262 to 633 s each on 16 vCPUs (AMD EPYC, Intel Xeon).", "r²SCAN optical spectrum in VASP, 4 runs (101 atoms): 644 to 1,747 s each on 16 vCPUs (AMD EPYC, Intel Xeon)."]}